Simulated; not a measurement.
{"formula": "Al4SnO7", "space_group": "Pmn2_1", "property": "quasiparticle band gap", "method": {"name": "G₀W₀ from r²SCAN, without phonons or spin–orbit coupling, but for the values that name the coupling", "program": "dft", "known_error": "In our tests on 25 oxides such as SnO₂, CaO and LaAlO₃, G₀W₀ from r²SCAN missed 12 measured band gaps by 0.4 eV on average, either way, and lay 0.3 above 13 edges of absorption."}, "notes": ["For the gap with spin–orbit coupling, each band edge is moved as the coupling moves it in r²SCAN.", "Excitons absorb light below this gap: by some tens of meV in a covalent semiconductor, by up to several tenths of an eV in an oxide, and by 1 to 4 eV where molecular ions or separate groups, such as NO₂⁻ or VO₄³⁻, hold them.", "The DFT code gives the quasiparticle levels, and our own scripts extrapolate them in plane waves and k-points and interpolate them onto a denser mesh of k-points.", "Coordinates of k are in the reciprocal axes of the conventional cell."], "values": {"band_gap_eV": 6.12, "gap_type": "indirect", "valence_top_at": "zone-boundary point k = (0, 0.5, 0)", "conduction_bottom_at": "Γ", "least_direct_gap_eV": 6.55, "least_direct_gap_at": "Γ", "numerical_error_eV": 0.08, "quasiparticle_weight_at_valence_top": 0.8, "quasiparticle_weight_at_conduction_bottom": 0.84, "gap_between_the_same_states_in_r²SCAN_eV": 3.97, "gap_between_the_same_states_with_bare_exchange_eV": 11.4, "band_gap_with_spin_orbit_eV": 6.1, "least_direct_gap_with_spin_orbit_eV": 6.54}, "structure": {"cell": {"a": 12.64, "b": 5.177, "c": 4.966}, "sites": [["Al", "4b", 0.1207, 0.1699, 0], ["Al", "4b", 0.2443, 0.6732, 0.0139], ["Sn", "2a", 0, 0.6663, 0.3401], ["O", "2a", 0, 0.3104, 0.1005], ["O", "4b", 0.1237, 0.8375, 0.0835], ["O", "4b", 0.1479, 0.1957, 0.6646], ["O", "4b", 0.2199, 0.3643, 0.1676]], "relaxed_in": "r²SCAN", "starting_structure": "a calculated one from the Alexandria database"}, "ground_state": {"method": "r²SCAN", "program": "dft", "energy_above_hull_meV_per_atom": 110, "band_gap_eV": 3.97, "band_gap_with_spin_orbit_eV": 3.95, "magnetic_order": "none"}, "notes_on_the_results": {"notes": ["On 18 k-points, with the screening and the empty bands cut off at 100 eV, G₀W₀'s gap is an unconverged 5.75 eV. Extrapolating the mesh, from 8 and 18 points, changes that by 0.00 eV. Extrapolating the basis, by runs with harder PAW files and cutoffs of up to 260 eV on a coarser mesh, and by a remainder that is fitted to higher cutoffs in small cells, changes it by +0.37 eV. The numerical error is about ±0.08 eV, mostly from the basis.", "Spin–orbit coupling changes r²SCAN's gap by under 0.02 eV."]}, "run_times": {"this_property": ["G₀W₀@r²SCAN quasiparticle energies with their ground state, 3 runs (24 atoms): from 30 s (4 k-points, 806 bands, 100 eV screening cutoff) to 55 s (4 k-points, 902 bands, 105 eV screening cutoff) on 4 vCPUs (AMD EPYC), summing to 2.1 min.", "G₀W₀@r²SCAN quasiparticle energies with their ground state, 2 runs (24 atoms): 40 s (18 k-points, 806 bands, 100 eV screening cutoff) and 49 s (4 k-points, 1,672 bands, 165 eV screening cutoff) on 16 vCPUs (AMD EPYC).", "G₀W₀@r²SCAN quasiparticle energies with their ground state (24 atoms, 4 k-points, 3,202 bands, 260 eV screening cutoff): 71 s on 60 vCPUs (Intel Xeon).", "r²SCAN single point with band energies, 2 runs (24 atoms, 32 k-points): 13 s (bands at 1 k-point) and 17 s (bands at 7 k-points) on 4 vCPUs (AMD EPYC).", "r²SCAN+SOC single point with band energies (24 atoms, 32 k-points, with a search for the band edges over many further k-points): 25 s on 16 vCPUs (AMD EPYC).", "Together these used 1.9 vCPU-hours."]}}